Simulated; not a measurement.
{"material": "amorphous La₂Si₂O₇ on InP", "family": "amorphous insulators on silicon, germanium and other cubic channels", "design": {"channel": "InP", "host": "La", "guest": "Si", "share": 0.5, "nitrogen": 0}, "what": "one periodic stack of amorphous La₂Si₂O₇ and InP(001), with two interfaces", "formula": "In48La26O103P40Si26", "method": "A stack is periodic, with two abrupt interfaces on InP(001), and has no native oxide, interlayer, hydrogen or fixed charge. Both of the channel's faces end in In. The insulator has just enough extra anions to take the electrons of the faces' cut bonds. The insulator was melted and quenched between the faces by the learned potential PET-MAD, with every mass set to 25 u, under restraints that keep the channel whole, its back bonds free of anions, the anions apart and the film unpolarised. Then r²SCAN relaxed it for up to about eight steps at one k-point, with the channel's inner planes held, and lined up the two sides by the potentials at their atoms. The insulator's edges are medians over 6 cells of the glass alone, which PET-MAD quenched and r²SCAN relaxed. They are from PBE0 with 1/ε∞ of exact exchange, in one snapshot of PET-MAD's zero-point and 300 K vibrations. The channel's edges are HSE06's at r²SCAN's lattice, with the valence edge raised as spin–orbit coupling raises r²SCAN's. The code is our DFT code, but for the channel's lattice and spin–orbit shift and the glass's ε∞, which are VASP's.", "check_against_measurements": {"summary": "This method failed its check, against internal photoemission from one group on 12 channels and photoemission from seven groups on silicon. Between channels, a change in the insulator's conduction edge over the channel's valence edge was 0.68 eV off (root mean square), where 0.5 was allowed and predicting no change gives 0.70. A change of insulator was 0.69 eV off for electrons, against 0.64, and 0.87 for holes, against 0.92. Without silica, both were about twice as far off as predicting no change. Against internal photoemission, the conduction edges of insulators other than silica lay 0.5 eV too low on silicon, on average, and 0.5 eV too high on germanium. Barriers for holes were 0.7 eV too high on average, and Al₂O₃'s and HfO₂'s on silicon 0.9 to 2.3 eV too high. Nine of the alloy channels weren't compared, SiGe among them. The channel's gap, which the barrier for electrons subtracts, is unchecked, as are the density, the permittivity and the bonds.", "properties": {}}, "caveats": ["The potential feels no long-range field, and it sets where the ions near the interface end up, and so the interface's dipole. Melting eight pairs again in r²SCAN moved their mean barriers by up to 0.7 eV, and the standard errors leave that out.", "A stack has a gap if r²SCAN gives it over 0.3 eV at its one k-point. The others are averaged in, and the mean is unsound if they are the majority.", "By our own rule, a cell is partly crystallised if its cations' strongest Bragg peak is over half a perfect crystal's. Glassy ones have 0.15 to 0.4 of it, and some lie between.", "The hybrid's gaps of these glasses can miss those of real films by about 2 eV either way. Silica's is 9.9 eV against a measured 8.9 (Afanas'ev and Stesmans, 2000)."], "this_stack": {"electron_barrier_ev": 3.184, "hole_barrier_ev": 2.235, "r2scan_gap_at_one_k_point_ev": 1.7}, "mean_of_all_stacks": {"electron_barrier_ev": 3.296, "hole_barrier_ev": 2.125, "percent_with_a_gap": 100.0}, "partly_crystallised": false, "strongest_bragg_peak_of_the_cations": 0.178, "mean_atom_of_the_channel_faces": {"bonds_to_insulator_anions": 2.438, "bonds_to_insulator_cations": 0.062, "bonds_along_the_face": 0.0, "share_with_under_four_bonds": 0.0}, "largest_force_left_ev_angstrom": 0.181, "quench_ps": 13.8, "structure_from_learned_potential": {"lattice_angstrom": [[11.81, 0.0, 0.0], [0.0, 11.81, 0.0], [0.0, 0.0, 32.708]], "sites_fractional": [["In", 0.0439, 0.9991, 0.4556], ["In", 0.2297, 0.2326, 0.4446], ["In", 0.0132, 0.5156, 0.4515], ["In", 0.2639, 0.7531, 0.4366], ["In", 0.4776, 0.9776, 0.4443], ["In", 0.78, 0.2604, 0.4576], ["In", 0.5233, 0.5089, 0.4497], ["In", 0.736, 0.7646, 0.4579], ["P", 0.1239, 0.3815, 0.4057], ["P", 0.3759, 0.1255, 0.4032], ["P", 0.1279, 0.8769, 0.3995], ["P", 0.3884, 0.615, 0.4022], ["P", 0.6363, 0.3661, 0.4084], ["P", 0.887, 0.114, 0.4121], ["P", 0.625, 0.8721, 0.4037], ["P", 0.8691, 0.6341, 0.4121], ["In", 0.9954, 0.2459, 0.3625], ["In", 0.2532, 0.0036, 0.3577], ["In", 0.9948, 0.7477, 0.3609], ["In", 0.2514, 0.4984, 0.3594], ["In", 0.505, 0.2534, 0.361], ["In", 0.7563, 0.0037, 0.3626], ["In", 0.5024, 0.7504, 0.3584], ["In", 0.7509, 0.501, 0.3626], ["P", 0.125, 0.125, 0.3159], ["P", 0.375, 0.375, 0.3159], ["P", 0.125, 0.625, 0.3159], ["P", 0.375, 0.875, 0.3159], ["P", 0.625, 0.125, 0.3159], ["P", 0.875, 0.375, 0.3159], ["P", 0.625, 0.625, 0.3159], ["P", 0.875, 0.875, 0.3159], ["In", 0.0, 0.0, 0.2708], ["In", 0.25, 0.25, 0.2708], ["In", 0.0, 0.5, 0.2708], ["In", 0.25, 0.75, 0.2708], ["In", 0.5, 0.0, 0.2708], ["In", 0.75, 0.25, 0.2708], ["In", 0.5, 0.5, 0.2708], ["In", 0.75, 0.75, 0.2708], ["P", 0.125, 0.375, 0.2257], ["P", 0.375, 0.125, 0.2257], ["P", 0.125, 0.875, 0.2257], ["P", 0.375, 0.625, 0.2257], ["P", 0.625, 0.375, 0.2257], ["P", 0.875, 0.125, 0.2257], ["P", 0.625, 0.875, 0.2257], ["P", 0.875, 0.625, 0.2257], ["In", 0.0, 0.25, 0.1805], ["In", 0.25, 0.0, 0.1805], ["In", 0.0, 0.75, 0.1805], ["In", 0.25, 0.5, 0.1805], ["In", 0.5, 0.25, 0.1805], ["In", 0.75, 0.0, 0.1805], ["In", 0.5, 0.75, 0.1805], ["In", 0.75, 0.5, 0.1805], ["P", 0.125, 0.125, 0.1354], ["P", 0.375, 0.375, 0.1354], ["P", 0.125, 0.625, 0.1354], ["P", 0.375, 0.875, 0.1354], ["P", 0.625, 0.125, 0.1354], ["P", 0.875, 0.375, 0.1354], ["P", 0.625, 0.625, 0.1354], ["P", 0.875, 0.875, 0.1354], ["In", 0.0007, 0.0022, 0.0891], ["In", 0.2525, 0.248, 0.0905], ["In", 0.0024, 0.499, 0.0899], ["In", 0.2515, 0.7474, 0.0907], ["In", 0.5007, 0.0022, 0.0914], ["In", 0.7529, 0.2492, 0.0894], ["In", 0.5055, 0.4974, 0.0882], ["In", 0.7469, 0.7515, 0.0911], ["P", 0.1417, 0.3827, 0.046], ["P", 0.3852, 0.1285, 0.0429], ["P", 0.1314, 0.8743, 0.044], ["P", 0.3721, 0.623, 0.0447], ["P", 0.642, 0.38, 0.041], ["P", 0.8791, 0.1284, 0.0429], ["P", 0.6243, 0.881, 0.0461], ["P", 0.8713, 0.6261, 0.0466], ["In", 0.0098, 0.2687, 0.0028], ["In", 0.2602, 0.9998, 0.001], ["In", 0.9993, 0.7471, 0.0024], ["In", 0.2724, 0.4935, 0.9909], ["In", 0.5026, 0.2647, 0.9987], ["In", 0.7634, 0.9832, 0.9983], ["In", 0.4843, 0.7639, 0.0033], ["In", 0.7697, 0.5099, 0.9901], ["O", 0.2804, 0.592, 0.7029], ["O", 0.2721, 0.6478, 0.8454], ["La", 0.2396, 0.172, 0.5492], ["O", 0.4189, 0.0533, 0.9347], ["O", 0.7948, 0.6627, 0.9526], ["La", 0.8734, 0.6646, 0.8838], ["Si", 0.0926, 0.8993, 0.6918], ["La", 0.1303, 0.3744, 0.8769], ["O", 0.4096, 0.3924, 0.9732], ["O", 0.6945, 0.4372, 0.938], ["O", 0.7718, 0.1356, 0.8635], ["Si", 0.4724, 0.1556, 0.9066], ["La", 0.9561, 0.1182, 0.8395], ["La", 0.8639, 0.6241, 0.7643], ["La", 0.0335, 0.3534, 0.6165], ["O", 0.1213, 0.6649, 0.4689], ["O", 0.4375, 0.7477, 0.7312], ["Si", 0.3935, 0.3087, 0.8499], ["O", 0.715, 0.501, 0.6469], ["O", 0.4214, 0.4823, 0.4985], ["La", 0.5917, 0.4634, 0.7922], ["O", 0.3688, 0.8583, 0.4695], ["Si", 0.8165, 0.5137, 0.68], ["O", 0.1308, 0.4668, 0.8157], ["O", 0.621, 0.7325, 0.6858], ["O", 0.1014, 0.8017, 0.7877], ["Si", 0.6539, 0.932, 0.6037], ["La", 0.2626, 0.7051, 0.7684], ["O", 0.4528, 0.6875, 0.5684], ["O", 0.4898, 0.5861, 0.8526], ["La", 0.6663, 0.1475, 0.7937], ["O", 0.2788, 0.9128, 0.8928], ["O", 0.7537, 0.193, 0.6926], ["O", 0.9448, 0.3186, 0.476], ["Si", 0.0586, 0.9274, 0.7809], ["O", 0.6888, 0.0089, 0.564], ["Si", 0.1511, 0.1379, 0.6615], ["Si", 0.9754, 0.3459, 0.5232], ["Si", 0.9553, 0.8949, 0.9292], ["O", 0.1391, 0.9949, 0.6584], ["O", 0.3846, 0.8528, 0.8069], ["Si", 0.7085, 0.5333, 0.5161], ["O", 0.1755, 0.1857, 0.6158], ["Si", 0.8596, 0.3942, 0.821], ["O", 0.7063, 0.927, 0.8177], ["O", 0.4946, 0.8676, 0.8952], ["Si", 0.0797, 0.4507, 0.7711], ["Si", 0.3917, 0.9222, 0.9203], ["La", 0.9213, 0.2592, 0.7238], ["O", 0.8615, 0.8749, 0.8946], ["Si", 0.5058, 0.0425, 0.7227], ["O", 0.725, 0.141, 0.5027], ["La", 0.09, 0.6211, 0.6704], ["O", 0.3224, 0.2478, 0.8148], ["Si", 0.6839, 0.0111, 0.5132], ["O", 0.7459, 0.0878, 0.9485], ["O", 0.152, 0.1138, 0.4817], ["O", 0.5576, 0.2284, 0.9354], ["O", 0.0147, 0.7003, 0.5427], ["O", 0.4277, 0.5904, 0.6427], ["O", 0.7347, 0.8225, 0.6112], ["O", 0.1307, 0.0273, 0.8023], ["La", 0.4036, 0.8587, 0.5416], ["O", 0.6753, 0.7227, 0.8904], ["O", 0.8835, 0.3255, 0.5588], ["O", 0.6432, 0.618, 0.4823], ["O", 0.6272, 0.6676, 0.7681], ["O", 0.8359, 0.7447, 0.8209], ["O", 0.5492, 0.9912, 0.5026], ["O", 0.1466, 0.4075, 0.9503], ["Si", 0.0815, 0.1271, 0.9282], ["La", 0.2978, 0.5719, 0.5807], ["O", 0.5241, 0.3402, 0.8453], ["Si", 0.1075, 0.7469, 0.509], ["O", 0.0915, 0.2992, 0.5422], ["O", 0.5196, 0.2906, 0.5296], ["O", 0.0628, 0.5719, 0.7471], ["La", 0.2181, 0.7165, 0.9105], ["O", 0.3609, 0.8619, 0.9654], ["La", 0.505, 0.4888, 0.9225], ["O", 0.0226, 0.0075, 0.914], ["O", 0.9417, 0.4106, 0.7794], ["O", 0.3288, 0.5912, 0.9384], ["O", 0.5202, 0.0963, 0.8651], ["O", 0.7589, 0.4719, 0.7241], ["O", 0.3682, 0.2378, 0.8922], ["Si", 0.3921, 0.5305, 0.686], ["O", 0.9448, 0.5475, 0.5961], ["O", 0.3324, 0.4328, 0.8632], ["O", 0.3314, 0.3781, 0.5624], ["O", 0.1639, 0.1121, 0.9667], ["O", 0.0976, 0.6066, 0.9789], ["O", 0.5382, 0.1465, 0.6883], ["O", 0.5245, 0.891, 0.6041], ["La", 0.683, 0.2918, 0.5611], ["O", 0.0261, 0.1929, 0.6699], ["O", 0.6451, 0.5082, 0.5587], ["O", 0.5126, 0.5502, 0.7143], ["O", 0.5518, 0.3145, 0.7532], ["La", 0.789, 0.8476, 0.6834], ["O", 0.4357, 0.0962, 0.7616], ["O", 0.065, 0.8755, 0.5016], ["O", 0.9303, 0.3268, 0.8558], ["O", 0.258, 0.9735, 0.5686], ["Si", 0.0434, 0.4999, 0.9538], ["O", 0.3296, 0.2739, 0.493], ["Si", 0.816, 0.865, 0.7987], ["O", 0.9325, 0.4335, 0.9729], ["O", 0.2097, 0.7411, 0.622], ["O", 0.1254, 0.175, 0.8843], ["La", 0.5988, 0.3639, 0.6877], ["O", 0.7437, 0.3356, 0.807], ["O", 0.7597, 0.9086, 0.4939], ["La", 0.3246, 0.0253, 0.8243], ["La", 0.1126, 0.8741, 0.5908], ["La", 0.3275, 0.2759, 0.7408], ["La", 0.7764, 0.2602, 0.9198], ["O", 0.9992, 0.4901, 0.5182], ["La", 0.5468, 0.7767, 0.8305], ["Si", 0.4058, 0.361, 0.521], ["O", 0.6733, 0.8579, 0.956], ["O", 0.2246, 0.7449, 0.5347], ["Si", 0.9401, 0.5861, 0.5504], ["O", 0.8638, 0.6429, 0.6882], ["O", 0.1918, 0.812, 0.7045], ["Si", 0.659, 0.1385, 0.6628], ["O", 0.4304, 0.9606, 0.695], ["O", 0.9969, 0.8337, 0.6647], ["O", 0.6883, 0.0121, 0.6445], ["O", 0.82, 0.6125, 0.5271], ["O", 0.9329, 0.9395, 0.804], ["O", 0.0335, 0.7814, 0.9296], ["Si", 0.3629, 0.5496, 0.8366], ["O", 0.1276, 0.3497, 0.7434], ["O", 0.8652, 0.1555, 0.7795], ["O", 0.6302, 0.0043, 0.7381], ["O", 0.8266, 0.5245, 0.8313], ["O", 0.9137, 0.8994, 0.9769], ["O", 0.241, 0.1633, 0.6963], ["O", 0.6402, 0.2313, 0.6271], ["O", 0.7339, 0.4115, 0.4957], ["O", 0.9797, 0.2145, 0.9419], ["O", 0.9272, 0.4321, 0.6736], ["Si", 0.5556, 0.6822, 0.7257], ["La", 0.684, 0.973, 0.8947], ["Si", 0.6765, 0.7285, 0.9405], ["O", 0.0256, 0.5388, 0.9061], ["La", 0.6098, 0.6503, 0.6089], ["O", 0.162, 0.4927, 0.6273], ["O", 0.038, 0.9591, 0.7321], ["O", 0.819, 0.8249, 0.7512], ["La", 0.3725, 0.8112, 0.6648], ["O", 0.377, 0.5227, 0.7887], ["O", 0.57, 0.6594, 0.9606], ["O", 0.3946, 0.3944, 0.6848]]}, "structure_after_r2scan": {"lattice_angstrom": [[11.81, 0.0, 0.0], [0.0, 11.81, 0.0], [0.0, 0.0, 32.708]], "sites_fractional": [["In", 0.0342, 0.9999, 0.4552], ["In", 0.2237, 0.2293, 0.4452], ["In", 0.0003, 0.5095, 0.453], ["In", 0.2541, 0.7493, 0.4381], ["In", 0.4692, 0.974, 0.4461], ["In", 0.7626, 0.2571, 0.4613], ["In", 0.5139, 0.5035, 0.4503], ["In", 0.7241, 0.7619, 0.4616], ["P", 0.1186, 0.3809, 0.4069], ["P", 0.3717, 0.1239, 0.4041], ["P", 0.1228, 0.8767, 0.4001], ["P", 0.3825, 0.6145, 0.4032], ["P", 0.6298, 0.3638, 0.4087], ["P", 0.878, 0.1157, 0.414], ["P", 0.6202, 0.8714, 0.4055], ["P", 0.8609, 0.6342, 0.414], ["In", 0.992, 0.2439, 0.3634], ["In", 0.2509, 0.0009, 0.3581], ["In", 0.991, 0.7445, 0.3619], ["In", 0.2482, 0.496, 0.3599], ["In", 0.5017, 0.2505, 0.3609], ["In", 0.7534, 0.0015, 0.3634], ["In", 0.4999, 0.7485, 0.3593], ["In", 0.7479, 0.4993, 0.3635], ["P", 0.125, 0.125, 0.3159], ["P", 0.375, 0.375, 0.3159], ["P", 0.125, 0.625, 0.3159], ["P", 0.375, 0.875, 0.3159], ["P", 0.625, 0.125, 0.3159], ["P", 0.875, 0.375, 0.3159], ["P", 0.625, 0.625, 0.3159], ["P", 0.875, 0.875, 0.3159], ["In", 0.0, 0.0, 0.2708], ["In", 0.25, 0.25, 0.2708], ["In", 0.0, 0.5, 0.2708], ["In", 0.25, 0.75, 0.2708], ["In", 0.5, 0.0, 0.2708], ["In", 0.75, 0.25, 0.2708], ["In", 0.5, 0.5, 0.2708], ["In", 0.75, 0.75, 0.2708], ["P", 0.125, 0.375, 0.2257], ["P", 0.375, 0.125, 0.2257], ["P", 0.125, 0.875, 0.2257], ["P", 0.375, 0.625, 0.2257], ["P", 0.625, 0.375, 0.2257], ["P", 0.875, 0.125, 0.2257], ["P", 0.625, 0.875, 0.2257], ["P", 0.875, 0.625, 0.2257], ["In", 0.0, 0.25, 0.1805], ["In", 0.25, 0.0, 0.1805], ["In", 0.0, 0.75, 0.1805], ["In", 0.25, 0.5, 0.1805], ["In", 0.5, 0.25, 0.1805], ["In", 0.75, 0.0, 0.1805], ["In", 0.5, 0.75, 0.1805], ["In", 0.75, 0.5, 0.1805], ["P", 0.125, 0.125, 0.1354], ["P", 0.375, 0.375, 0.1354], ["P", 0.125, 0.625, 0.1354], ["P", 0.375, 0.875, 0.1354], ["P", 0.625, 0.125, 0.1354], ["P", 0.875, 0.375, 0.1354], ["P", 0.625, 0.625, 0.1354], ["P", 0.875, 0.875, 0.1354], ["In", 0.0001, 0.0021, 0.0881], ["In", 0.2526, 0.2481, 0.0896], ["In", 0.0047, 0.497, 0.0896], ["In", 0.2466, 0.7509, 0.0899], ["In", 0.4958, 0.007, 0.0911], ["In", 0.7516, 0.2498, 0.0892], ["In", 0.5016, 0.5002, 0.0877], ["In", 0.7468, 0.7516, 0.0917], ["P", 0.1433, 0.3826, 0.0447], ["P", 0.3809, 0.1296, 0.0403], ["P", 0.1219, 0.87, 0.0418], ["P", 0.3663, 0.6245, 0.0451], ["P", 0.6348, 0.3777, 0.0419], ["P", 0.8775, 0.1301, 0.0426], ["P", 0.6202, 0.8808, 0.0487], ["P", 0.8677, 0.6215, 0.0491], ["In", 0.0084, 0.2684, 0.0017], ["In", 0.2516, 0.998, 0.9999], ["In", 0.9793, 0.7428, 0.9998], ["In", 0.2699, 0.4995, 0.9884], ["In", 0.4954, 0.2727, 0.9955], ["In", 0.7516, 0.986, 0.0004], ["In", 0.4814, 0.7662, 0.0046], ["In", 0.7604, 0.5077, 0.9928], ["O", 0.2579, 0.6016, 0.7032], ["O", 0.2384, 0.6513, 0.8466], ["La", 0.2212, 0.172, 0.5509], ["O", 0.4284, 0.0513, 0.9339], ["O", 0.8026, 0.6701, 0.9595], ["La", 0.85, 0.6562, 0.8845], ["Si", 0.0627, 0.896, 0.6906], ["La", 0.101, 0.3702, 0.8769], ["O", 0.4116, 0.4063, 0.9707], ["O", 0.6925, 0.4387, 0.9389], ["O", 0.7484, 0.1281, 0.8658], ["Si", 0.4629, 0.1604, 0.9049], ["La", 0.928, 0.117, 0.8391], ["La", 0.8303, 0.6173, 0.7653], ["La", 0.014, 0.3486, 0.6181], ["O", 0.106, 0.6644, 0.4691], ["O", 0.4205, 0.7433, 0.7441], ["Si", 0.3626, 0.3193, 0.856], ["O", 0.6813, 0.485, 0.6474], ["O", 0.4103, 0.4766, 0.4985], ["La", 0.5563, 0.4638, 0.7949], ["O", 0.3588, 0.8553, 0.4705], ["Si", 0.7838, 0.4997, 0.68], ["O", 0.0934, 0.4681, 0.817], ["O", 0.5817, 0.7304, 0.6865], ["O", 0.0581, 0.7986, 0.7852], ["Si", 0.6203, 0.9279, 0.6073], ["La", 0.2222, 0.7046, 0.7703], ["O", 0.4285, 0.6863, 0.5701], ["O", 0.4585, 0.6016, 0.8496], ["La", 0.6334, 0.1476, 0.7981], ["O", 0.2622, 0.9265, 0.8982], ["O", 0.7135, 0.1759, 0.7001], ["O", 0.9258, 0.3272, 0.4779], ["Si", 0.0201, 0.9258, 0.7787], ["O", 0.663, 0.0061, 0.569], ["Si", 0.1213, 0.1353, 0.6626], ["Si", 0.9564, 0.3494, 0.5255], ["Si", 0.9349, 0.8929, 0.9296], ["O", 0.1112, 0.9922, 0.6583], ["O", 0.3246, 0.8665, 0.8084], ["Si", 0.69, 0.5278, 0.5183], ["O", 0.1497, 0.1833, 0.617], ["Si", 0.8255, 0.392, 0.8228], ["O", 0.6784, 0.9159, 0.8214], ["O", 0.4754, 0.8648, 0.8902], ["Si", 0.0422, 0.4477, 0.7726], ["Si", 0.3849, 0.9244, 0.92], ["La", 0.8868, 0.2554, 0.7244], ["O", 0.8362, 0.8664, 0.8974], ["Si", 0.447, 0.0369, 0.731], ["O", 0.7112, 0.1372, 0.5078], ["La", 0.0604, 0.6193, 0.6694], ["O", 0.2845, 0.2631, 0.8215], ["Si", 0.6649, 0.0085, 0.5179], ["O", 0.7269, 0.0852, 0.9505], ["O", 0.14, 0.1145, 0.4821], ["O", 0.5488, 0.2345, 0.9328], ["O", 0.9924, 0.7049, 0.5415], ["O", 0.4003, 0.5794, 0.6428], ["O", 0.6965, 0.814, 0.6124], ["O", 0.0923, 0.0248, 0.8007], ["La", 0.3823, 0.8585, 0.5431], ["O", 0.6559, 0.6841, 0.9008], ["O", 0.863, 0.3324, 0.561], ["O", 0.6292, 0.6141, 0.4841], ["O", 0.6125, 0.655, 0.7671], ["O", 0.8197, 0.7408, 0.8209], ["O", 0.531, 0.9912, 0.5056], ["O", 0.1404, 0.4128, 0.9489], ["Si", 0.0681, 0.1216, 0.9261], ["La", 0.2716, 0.5706, 0.5815], ["O", 0.4924, 0.3542, 0.8513], ["Si", 0.0888, 0.7479, 0.5084], ["O", 0.069, 0.295, 0.5442], ["O", 0.5023, 0.2886, 0.5353], ["O", 0.0312, 0.5658, 0.7465], ["La", 0.2079, 0.7258, 0.9125], ["O", 0.3615, 0.8648, 0.9658], ["La", 0.5075, 0.5127, 0.9195], ["O", 0.9958, 0.0082, 0.9134], ["O", 0.9042, 0.4099, 0.7805], ["O", 0.3302, 0.6104, 0.9406], ["O", 0.5046, 0.1049, 0.8621], ["O", 0.7297, 0.4533, 0.7238], ["O", 0.3485, 0.2349, 0.8958], ["Si", 0.3621, 0.5266, 0.6869], ["O", 0.9332, 0.5599, 0.5991], ["O", 0.3028, 0.4435, 0.8695], ["O", 0.3105, 0.3803, 0.5623], ["O", 0.1511, 0.1049, 0.9646], ["O", 0.0881, 0.6083, 0.9781], ["O", 0.5016, 0.1263, 0.6949], ["O", 0.4886, 0.896, 0.6075], ["La", 0.6628, 0.2893, 0.5672], ["O", 0.9942, 0.1877, 0.6695], ["O", 0.6247, 0.5042, 0.5605], ["O", 0.4816, 0.546, 0.7157], ["O", 0.5159, 0.3101, 0.757], ["La", 0.768, 0.8291, 0.6818], ["O", 0.3668, 0.1034, 0.764], ["O", 0.0489, 0.8772, 0.5014], ["O", 0.9001, 0.325, 0.8569], ["O", 0.2364, 0.975, 0.5685], ["Si", 0.0326, 0.499, 0.9549], ["O", 0.3185, 0.2682, 0.495], ["Si", 0.7857, 0.8582, 0.7992], ["O", 0.9295, 0.4314, 0.9786], ["O", 0.1886, 0.7402, 0.6224], ["O", 0.1121, 0.1636, 0.8814], ["La", 0.5624, 0.3522, 0.6913], ["O", 0.7064, 0.3346, 0.8124], ["O", 0.739, 0.9033, 0.4998], ["La", 0.2746, 0.0418, 0.8294], ["La", 0.0919, 0.8726, 0.5897], ["La", 0.2857, 0.2816, 0.7452], ["La", 0.7611, 0.2576, 0.9208], ["O", 0.9872, 0.4918, 0.5218], ["La", 0.4975, 0.803, 0.815], ["Si", 0.391, 0.3587, 0.5227], ["O", 0.6502, 0.8492, 0.9588], ["O", 0.204, 0.7446, 0.5354], ["Si", 0.924, 0.5888, 0.5524], ["O", 0.8267, 0.6313, 0.6882], ["O", 0.159, 0.8079, 0.7049], ["Si", 0.6213, 0.1236, 0.6689], ["O", 0.3767, 0.9509, 0.703], ["O", 0.9703, 0.8276, 0.6625], ["O", 0.6559, 0.9985, 0.6503], ["O", 0.8019, 0.6056, 0.5297], ["O", 0.896, 0.9422, 0.8018], ["O", 0.0197, 0.7843, 0.9301], ["Si", 0.3314, 0.5541, 0.8385], ["O", 0.0877, 0.3413, 0.7471], ["O", 0.8342, 0.1616, 0.7817], ["O", 0.5543, 0.9909, 0.7569], ["O", 0.7932, 0.5225, 0.8329], ["O", 0.898, 0.9005, 0.9778], ["O", 0.2071, 0.1656, 0.6979], ["O", 0.6052, 0.2164, 0.6328], ["O", 0.7101, 0.4049, 0.4982], ["O", 0.9751, 0.2191, 0.94], ["O", 0.8973, 0.4236, 0.6722], ["Si", 0.5299, 0.6746, 0.7279], ["La", 0.6604, 0.966, 0.8966], ["Si", 0.675, 0.7179, 0.9484], ["O", 0.9972, 0.5307, 0.9082], ["La", 0.5801, 0.6401, 0.6107], ["O", 0.1421, 0.4884, 0.63], ["O", 0.0009, 0.9564, 0.7296], ["O", 0.7784, 0.8224, 0.7512], ["La", 0.3455, 0.8031, 0.6675], ["O", 0.3385, 0.5146, 0.7914], ["O", 0.5843, 0.642, 0.9754], ["O", 0.3586, 0.3911, 0.6881]]}, "definitions": "The barrier for holes is the channel's valence edge less the insulator's, and that for electrons is the insulator's conduction edge less the channel's. By our own rule, the glass's valence edge passes over one filled level for every 20 anions, which in oxides usually puts it 0.2 to 0.7 eV under the highest, and with nitrogen can put it further. Its conduction edge passes over up to as many empty levels that are spread over fewer than ten atoms.", "run_times": ["r²SCAN and HSE06 on the channel's crystal in our DFT code (8 atoms): 28 s on 16 vCPUs (AMD EPYC).", "melt, quench and vibrations of the glass with PET-MAD, 6 runs (99 atoms): 2,179 to 2,580 s each on 4 vCPUs (AMD EPYC).", "r²SCAN relaxation of the glass in our DFT code, 6 runs (99 atoms): 121 to 336 s each on 16 vCPUs (AMD EPYC, Intel Xeon).", "levels of the glass in our DFT code, once with HSE06 and twice with dielectric-dependent PBE0, 6 runs (99 atoms): 197 to 767 s each on 16 vCPUs (AMD EPYC, Intel Xeon).", "melt and quench of the insulator on the channel with PET-MAD, 10 runs (243 atoms): 645 to 1,238 s each on 16 vCPUs (AMD EPYC, Intel Xeon).", "r²SCAN relaxation of the stack in our DFT code, 10 runs (243 atoms): 267 to 390 s each on 16 vCPUs (AMD EPYC, Intel Xeon)."]}